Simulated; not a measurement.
{"formula": "MnIBr", "space_group": "P2_1/c", "property": "magnetic ordering temperature, exchange couplings and magnons", "method": {"name": "r²SCAN+U+rVV10 (U = 1.7 eV on Mn) fit to collinear orders' energies, with a classical Monte Carlo", "program": "The DFT code and UppASD 6.0.2", "known_error": "On oxides and fluorides with a U it was mostly too low, and came within a quarter of the measured ordering temperature for 7 of 9 in our first test but only 1 of 11 in a second, where it gave 0.1 to 2 times the measured one, and it was far too high for a ferromagnetic iodide."}, "notes": ["The couplings are from the energies of collinear orders, with the relaxed crystal held. 27 runs were made, in cells of up to 24 atoms. The k-meshes have 16 to 36 points.", "The Curie–Weiss temperature is much rougher than an ordering temperature, and can have the wrong sign where couplings compete.", "With the same couplings, quantum spins S would have mean-field and Curie–Weiss temperatures (S + 1)/S times as large as these classical ones.", "With a U the couplings and magnons may still be too strong. Classical spins order too low, which can hide that in the temperature.", "The values leave out spin–orbit coupling.", "The remaining notes are on the crystal's structure and ground state.", "In our tests on five chlorides and bromides, the gap in r²SCAN with a U was up to 1.5 eV too narrow.", "r²SCAN+U+rVV10 can choose the wrong magnetic order, or give one to a crystal that really has none."], "caution": "Some of these results are doubtful; see the notes after them.", "values": {"neel_temperature_K": null}, "structure": {"cell": {"a": 6.682, "b": 7.987, "c": 6.942, "beta": 92.1}, "sites": [["Mn", "4e", 0.0013, 0.1248, 0.2436], ["I", "4e", 0.2588, 0.1214, 0.5915], ["Br", "4e", 0.2182, 0.6288, 0.5914]], "relaxed_in": "r²SCAN+U+rVV10 (U = 1.7 eV on Mn)", "starting_structure": "a calculated one from the Alexandria database"}, "ground_state": {"method": "r²SCAN+U+rVV10", "program": "dft", "energy_above_hull_meV_per_atom": 8, "magnetic_order": "antiferromagnetic"}, "notes_on_the_results": {"notes": ["The fit is too poor for any of the figures below to be given as a value. Such a misfit comes from couplings of more than two spins, from orbitals that are filled differently in different orders, or from longer couplings than could be fitted.", "They are fitted to E = −Σ J e·e over pairs of unit vectors, so a positive J favours parallel spins. There are 7 couplings, out to 6.9 Å, which take in those of longer bonds. Of the couplings, 2 are too small to tell from none, and taken as none. The fit misses the energies by 0.43 meV per spin, where those energies span 3.8 meV per spin. The spins are Mn 5.0 μB, by the orders' net moments.", "The chief couplings in meV, each with the first atom's number of such neighbours and how their spins lie: Mn–Mn +0.72 (1 at 3.93 Å, parallel), +0.70 (2 at 4.00 Å, parallel), +0.31 (2 at 4.00 Å, parallel), +0.55 (1 at 4.08 Å, parallel), −0.44 (2 at 6.68 Å, opposed).", "All of one atom's couplings add up to: Mn +4.17 meV. In such a sum each counts as positive where it favours this order. In the model, parallel spins lie 0.88 meV per spin above this order, with the structure held.", "In the model this order is stable against every small turn, so no spiral, canting or other order lies lower.", "In a classical Monte Carlo (UppASD) it orders at 12 K, against 16 K in mean field. The Curie–Weiss temperature is +9.3 K for these classical spins.", "Magnons, by UppASD's linear spin-wave theory without anisotropy: their band is 2.5 meV wide, and long waves travel at 0.36 km/s in the fastest direction and 0.26 in the slowest."]}, "run_times": {"this_property": ["r²SCAN+U+rVV10 single point, 24 runs (spin-polarised): from 8 s to 18 s (both of those: 24 atoms, 18 k-points) on 16 vCPUs, summing to 5.9 min.", "r²SCAN+U+rVV10 single point, 3 runs (12 atoms, 36 k-points, spin-polarised): 18 to 63 s each on 4 vCPUs (Intel Xeon), summing to 1.8 min.", "UppASD, classical Heisenberg Monte Carlo temperature scan with the model's ground state and spin waves (8 spins and 32 couplings per cell, supercells of some thousands of spins): 16 s on 16 vCPUs (AMD EPYC).", "Together these used 1.8 vCPU-hours."]}}